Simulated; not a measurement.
{"formula": "ZnO", "space_group": "P6_3mc", "property": "point defect", "of": {"defect": "Y on Zn's site"}, "method": {"name": "HSE06 supercell at one k-point, with the atoms relaxed from where r²SCAN left them after a search in PBEsol, and corrected for its size, with r²SCAN's changes of energy in a larger supercell of 140 atoms", "program": "VASP 6.6.1, with our DFT code for the band gap and the permittivities, and pydefect 0.10.1 for the correction", "known_error": "Twenty donors' levels were 0.13 eV from measured ones on average, but the eight deeper than 0.1 eV were 0.3 off and the worst 1.2; those tests had no larger supercell and no relaxation in the hybrid. This method failed a later check on impurities of many sorts, though it would have passed without the cases in Ge. It missed 11 of 52 measured levels, and we allowed at most a fifth. With each missed one put at a band edge, it was off by 17% of the gap on average, and a guess of mid-gap by 24%. That leaves out 54 more, which it hadn't settled or hadn't been run for. Of the 33 in hosts other than Ge it missed 2, and was off by 9%, against that guess's 24%."}, "notes": ["Charges from +1 to −1 were calculated, in a supercell of 72 atoms whose images lie 9.7 Å apart. There, at one mean-value k-point, away from Γ, VASP relaxed ten defect structures with PBEsol, and then, with r²SCAN, the best at each charge that the defect held. A relaxation stops, often at its first step in the second functional, once it is predicted to gain under 4 meV more in the first or 8 meV in the second, and that gain is counted. One that runs out of steps may have up to 50 meV left. The size correction (after Kumagai and Oba) uses a static permittivity of 8.8 to 9.7 by axis.", "Only the nearest neighbours are listed, so longer bonds may be left out.", "The remaining notes are on the crystal's structure and ground state.", "The gap of an oxide of Zn, Cd, In or tetravalent Sn in r²SCAN is often half the real one."], "caution": "Some of these results are doubtful; see the notes after them.", "structure": {"cell": {"a": 3.235, "c": 5.212}, "sites": [["Zn", "2b", "1/3", "2/3", 0], ["O", "2b", "1/3", "2/3", 0.3795]], "relaxed_in": "r²SCAN", "starting_structure": "a measured one from the Crystallography Open Database"}, "values": {"host_band_gap_eV": 2.53, "stable_charges": [1, 0], "further_charges_may_be_stable": true, "transition_levels": [{"charges": "+1/0", "above_valence_band_eV": 2.49, "below_conduction_band_eV": 0.03, "kind": "shallow donor"}]}, "ground_state": {"method": "r²SCAN", "program": "our DFT code", "energy_above_hull_meV_per_atom": 0, "magnetic_order": "none"}, "notes_on_the_results": {"notes": ["VASP then relaxed the perfect cell and two of the defect's structures in HSE06, on the same lattice. The perfect cell's atoms hardly moved. The valence-band top is the perfect cell's highest level, moved by r²SCAN's step from its k-point to the true top, and the gap of 2.5 eV is HSE06's by our DFT code.", "With r²SCAN, VASP also relaxed the states that are stable or nearly so in a larger supercell, of 140 atoms whose images lie 12.4 Å apart, and corrected them likewise. That changed their energies by −0.05 eV at +1. HSE06 wasn't run in that cell, and its energies at those charges are given the same changes.", "As the Fermi level rises through the gap, the defect's charge goes from +1 to 0. (+1/0) is shallow: no deeper state of its electron was found, and a hydrogen-like model with a calculated band mass of 0.2 free-electron masses binds it by roughly 0.034 eV. No negative state was found to be stable in the gap.", "Counting from the valence-band top, the study from r²SCAN's energies, in the same gap, has (+1/0) shallow, about 0.034 eV from the conduction-band bottom by a hydrogen-like model.", "At a charge of +1, it has 4 O at 2.11 to 2.13 Å, where Zn had 4 O at 1.97 Å.", "In HSE06 some of the charge is in a band at a charge of 0, so that state is left out.", "The defect's own relaxation in HSE06 gained 0.01 eV at +1.", "At a charge of −1 the extra electrons spread widely from each of the search's usual starting structures that settled in PBEsol, whose conduction band lies too low. So four distorted starting structures were relaxed again at a k-point where that band lies 1.32 eV higher. None gave a settled structure with those electrons localised in the gap. A DX centre isn't ruled out.", "These further numbers aren't settled. A state at a charge of 0 isn't counted, since some of the charge is in a band. If it is counted, then by HSE06's own states, at +1 and 0, (+1/0) lies 0.57 eV inside the conduction band. The energy of so spread an electron depends on the cell. At its one k-point, the perfect crystal's lowest empty level lies 0.88 eV above the conduction-band bottom, and the electron gains up to 0.15 eV by exchange with itself.", "A shallow level's depth isn't the hybrid's own, since the model takes its mass and permittivity from the study in r²SCAN. HSE06 often makes so wide a gap too narrow, by a few tenths of an eV or, in the widest, by over 2 eV, so levels may lie further from one edge or both than is given, and one just inside the true gap may be missed.", "The functionals r²SCAN and HSE06 agree that this defect can turn positive (a donor level), and that it is stable at a charge of +1 and 0. A level counts here however deep it is, and needn't dope the crystal. Further charges may be stable in each. The one level that can be compared is (+1/0): r²SCAN and HSE06 make it shallow by the same hydrogen-like model, and differ by under 1% of the gap. These results aren't independent: the hybrid starts from r²SCAN's structures and spins and tries no other charge, and r²SCAN takes HSE06's band edges. The defect wasn't calculated in DD-RSH-CAM.", "Across a series of dopants on Zn's site in this crystal, r²SCAN and HSE06 mostly agree on the trend of the levels that both give as values. Among 14 dopants, 63 pairs of those levels have the same charges and lie at least 5% of the gap apart in some functional, and both put 62 of these pairs in the same order. That leaves out any level that one of them doesn't settle, on which they may agree less. On whether a dopant can turn positive, negative, both or neither anywhere in the gap, they agree for 13 of the 13 whose stable charges both give. DD-RSH-CAM has too few of those levels to be compared."]}, "run_times": {"this_property": ["Our DFT code, r²SCAN single point (4 atoms, 245 k-points): 4 s on 4 vCPUs (Intel Xeon Platinum 8488C).", "Our DFT code, HSE06 single point with band energies (4 atoms, 405 k-points, bands at 1 k-point): 16 s on 16 vCPUs (AMD EPYC).", "Our DFT code, r²SCAN single point with band energies (4 atoms, 486 k-points, bands at 4 k-points): 6 s on 4 vCPUs (Intel Xeon Platinum 8488C).", "Our DFT code, r²SCAN DFPT Γ-point phonons, permittivity and Born charges with their ground state (4 atoms, 600 k-points, further k-points of its own for the field's response): 44 s on 4 vCPUs (Intel Xeon).", "pydefect, finite-size charge corrections, 11 runs: 2 to 4 s each on 4 vCPUs, summing to 24 s.", "Its runs, timed or not, include those on the perfect crystal, and the semilocal search for the defect's structures."]}}